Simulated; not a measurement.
{"formula": "CrSbSe", "space_group": "P2_13", "property": "electric field gradients and quadrupole couplings", "method": {"name": "r²SCAN", "program": "dft", "known_error": "In our tests on 74 crystals, none a known magnet or with a U, 83 quadrupole couplings lay typically 10% from the measured ones, but small ones can be far off, and in four salts with nearly degenerate d orbitals Fe's Mössbauer splittings were mostly 1.6 to 3 times too large."}, "notes": ["The gradients are for atoms at rest. Vzz is the tensor's principal value of largest size. A coupling is the size of eQVzz/h, for the isotope's tabulated quadrupole moment Q (Stone, IAEA, INDC(NDS)-0833, 2021).", "Spin–orbit coupling is left out, which can move the gradients at and beside Sb. In our tests it moved some heavy elements' by next to nothing, and Bi's in Bi₂Se₃ by over half.", "The gradients are those of the magnetic state, whose order, uneven filling of the orbitals or slight distortion can give a site a gradient or an asymmetry that the structure's symmetry forbids. Where it makes a site's atoms differ, the largest is given. An NQR line leaves out the hyperfine field of that order, which would split it.", "The remaining notes are on the crystal's structure and ground state.", "r²SCAN can choose the wrong magnetic order, or give one to a crystal that really has none."], "caution": "The crystal's structure or ground state is in some doubt; see the notes after the results.", "values": {"sites": {"Cr": {"Vzz_1e21_V_per_m2": -0.139, "asymmetry": 0.0, "isotope": "53Cr", "quadrupole_coupling_size_MHz": 0.503, "highest_NQR_line_MHz": 0.251}, "Sb": {"Vzz_1e21_V_per_m2": 55.1, "asymmetry": 0.0, "Vzz_axis": "along ⟨111⟩ (towards a neighbouring Se)", "isotope": "121Sb", "quadrupole_coupling_size_MHz": 723, "highest_NQR_line_MHz": 217}, "Se": {"Vzz_1e21_V_per_m2": 17.0, "asymmetry": 0.0}}}, "structure": {"cell": {"a": 6.403}, "sites": [["Cr", "4a", 0.2627, 0.2627, 0.2627], ["Sb", "4a", 0.6282, 0.6282, 0.6282], ["Se", "4a", 0.866, 0.866, 0.866]], "relaxed_in": "r²SCAN", "starting_structure": "a calculated one from the Alexandria database"}, "ground_state": {"method": "r²SCAN", "program": "dft", "energy_above_hull_meV_per_atom": 95, "magnetic_order": "ferromagnetic"}, "notes_on_the_results": {"notes": ["Among the atoms of Sb, Vzz lies along 4 different directions.", "By Löwdin's projections, Sb's p orbital along the axis of Vzz holds 0.75 electrons, and the two across it 1.31 each on average. These counts move charge from anions to cations, so they compare only between sites with like neighbours, and to about 0.03 electron. In our tests such counts followed large changes of a gradient, but not always those of about 10%.", "The remaining notes are on the crystal's structure and ground state.", "Without a U, the gap in r²SCAN of a compound with moments on an open d shell can be several times too narrow."]}, "run_times": {"this_property": ["r²SCAN single point with electric field gradients (12 atoms, 128 k-points, spin-polarised): 48 s on 4 vCPUs (AMD EPYC).", "r²SCAN single point (12 atoms, 128 k-points, spin-polarised): 58 s on 4 vCPUs (AMD EPYC).", "Together these used 7.1 vCPU-minutes."]}}